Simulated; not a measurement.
{"formula": "MoRhSi", "space_group": "Pnma", "property": "Bader charges", "method": {"name": "r²SCAN, with Bader's analysis of the density", "program": "our DFT code", "known_error": "In our tests on over 100 crystals, our DFT code's and VASP's mean charges of an element differed by 0.01 e in the median, and by about 0.3 e at most, in perchlorates, where our DFT code's match a calculation with all the electrons."}, "notes": ["A Bader charge is not an oxidation state: in a salt it's usually smaller, and in an alloy it also counts how the atoms share the space.", "Our own script averages the atoms' charges, and gives any maximum of the density on a bond between two like atoms of a non-metal or metalloid to those atoms.", "Electrons between the atoms, as in an electride, count as an atom's unless the density has a maximum there.", "The remaining notes are on the crystal's structure and ground state.", "r²SCAN can give a metal moments that are too large, or that the real one lacks, and can choose the wrong order."], "caution": "The crystal's structure or ground state is in some doubt; see the notes after the results.", "values": {"mean_charges_e": {"Mo": 0.73, "Rh": -1.08, "Si": 0.35}, "mean_basin_volumes_Å3": {"Mo": 14.4, "Rh": 16.4, "Si": 11.1}}, "structure": {"cell": {"a": 6.207, "b": 3.792, "c": 7.109}, "sites": [["Mo", "4c", 0.0276, 0.25, 0.1687], ["Rh", "4c", 0.1459, 0.25, 0.5614], ["Si", "4c", 0.2645, 0.25, 0.8752]], "relaxed_in": "r²SCAN", "starting_structure": "a calculated one from the Alexandria database"}, "ground_state": {"method": "r²SCAN", "program": "our DFT code", "energy_above_hull_meV_per_atom": 43, "magnetic_order": "antiferromagnetic", "kind_of_order_is_decided_in_this_method": false}, "notes_on_the_results": {"notes": ["The remaining notes are on the crystal's structure and ground state.", "The magnetic order is undecided, since the lowest states are too close to rank with confidence."]}, "run_times": {"this_property": ["Our DFT code, r²SCAN single point with Bader charges (12 atoms, 528 k-points, spin-polarised): 77 s on 16 vCPUs (AMD EPYC)."]}}